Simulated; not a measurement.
{"formula": "C20H44Li2N4", "space_group": "P-1", "property": "point defect", "of": {"defect": "O on N's site", "site": ["N", "2i", 0.1058, 0.5856, 0.2078]}, "method": {"name": "HSE06 supercell at one k-point, with the atoms held where r²SCAN+rVV10 left them after a search in PBEsol, and corrected for its size", "program": "VASP 6.6.1, with our DFT code for the band gap and the permittivities, and pydefect 0.10.1 for the correction"}, "notes": ["Charges from +1 to −1 were calculated, in a supercell of 140 atoms whose images lie 9.5 Å apart. There, at one mean-value k-point, away from Γ, VASP relaxed twelve defect structures with PBEsol, and then, with r²SCAN+rVV10, the best at each charge that the defect held. A relaxation stops, often at its first step in the second functional, once it is predicted to gain under 4 meV more in the first or 8 meV in the second, and that gain is counted. One that runs out of steps may have up to 50 meV left. The size correction (after Kumagai and Oba) uses a static permittivity of 2.8 to 3.0 by axis. Of two sites it is on the one that is lowest at a charge of +1, by 3.49 eV in PBEsol. Its other charges were started only there, and on another site its levels may differ.", "Only the nearest neighbours are listed, so longer bonds may be left out.", "The remaining notes are on the crystal's structure and ground state.", "The gap in r²SCAN+rVV10 is typically 20 to 30% too narrow, by our tests."], "caution": "Some of these results are doubtful; see the notes after them.", "values": {"host_band_gap_eV": 4.34, "stable_charges": [1, 0, -1], "transition_levels": [{"charges": "+1/0", "above_valence_band_eV": 1.68, "below_conduction_band_eV": 2.65}, {"charges": "0/-1", "above_valence_band_eV": 2.79, "below_conduction_band_eV": 1.55}]}, "structure": {"cell": {"a": 7.674, "b": 8.805, "c": 9.04, "alpha": 108.26, "beta": 111.68, "gamma": 91.66}, "sites": [["Li", "2i", 0.0519, 0.3752, 0.0087], ["C", "2i", 0.0004, 0.4388, 0.6948], ["C", "2i", 0.043, 0.2803, 0.5921], ["C", "2i", 0.0923, 0.0109, 0.9886], ["C", "2i", 0.1399, 0.8369, 0.5296], ["C", "2i", 0.1853, 0.5558, 0.8068], ["C", "2i", 0.2572, 0.2382, 0.2498], ["C", "2i", 0.2627, 0.8544, 0.4348], ["C", "2i", 0.2862, 0.6871, 0.3296], ["C", "2i", 0.3513, 0.191, 0.0186], ["C", "2i", 0.4223, 0.709, 0.2486], ["N", "2i", 0.1058, 0.5856, 0.2078], ["N", "2i", 0.1878, 0.1803, 0.0639], ["H", "2i", 0.0647, 0.9706, 0.8536], ["H", "2i", 0.0854, 0.5089, 0.4011], ["H", "2i", 0.1257, 0.3059, 0.5241], ["H", "2i", 0.1324, 0.2267, 0.6822], ["H", "2i", 0.1105, 0.9549, 0.5938], ["H", "2i", 0.1389, 0.2401, 0.2889], ["H", "2i", 0.1625, 0.6755, 0.8745], ["H", "2i", 0.1884, 0.9346, 0.0448], ["H", "2i", 0.1958, 0.9189, 0.3473], ["H", "2i", 0.2186, 0.7887, 0.6291], ["H", "2i", 0.2614, 0.5736, 0.7309], ["H", "2i", 0.2784, 0.5091, 0.9014], ["H", "2i", 0.3062, 0.1407, 0.8811], ["H", "2i", 0.3332, 0.362, 0.3018], ["H", "2i", 0.3532, 0.1608, 0.3032], ["H", "2i", 0.359, 0.6293, 0.425], ["H", "2i", 0.3651, 0.7728, 0.1592], ["H", "2i", 0.4018, 0.9268, 0.5244], ["H", "2i", 0.4165, 0.3176, 0.0637], ["H", "2i", 0.4494, 0.5925, 0.1792], ["H", "2i", 0.4605, 0.1249, 0.077], ["H", "2i", 0.4412, 0.2201, 0.6548]], "relaxed_in": "r²SCAN+rVV10", "starting_structure": "a measured one from the Crystallography Open Database"}, "ground_state": {"method": "r²SCAN+rVV10", "program": "our DFT code", "energy_above_hull_meV_per_atom": 102, "magnetic_order": "none"}, "notes_on_the_results": {"notes": ["VASP then ran HSE06 on three of the defect's structures and on the perfect cell, with the atoms held. Those are the states that were stable in r²SCAN or might become so, and the hybrid hasn't tested any other charge. The valence-band top is the perfect cell's highest level, moved by r²SCAN's step from its k-point to the true top, and the gap of 4.3 eV is HSE06's by our DFT code.", "As the Fermi level rises through the gap, the defect's charge goes from +1 to 0, then −1. (+1/0) lies 1.68 eV above the valence-band top and 2.65 eV below the conduction-band bottom. (0/−1) lies 2.79 eV above the valence-band top and 1.55 eV below the conduction-band bottom.", "Counting from the valence-band top, the study from r²SCAN+rVV10's energies, in the same gap, has (+1/0) at 1.37 eV; (0/−1) at 2.76 eV.", "At a charge of +1, it has 2 C at 1.48 Å, where N had 2 C at 1.46 Å. At a charge of 0, with one unpaired electron and 70% of the atoms' spin on one C, it has 1 C at 1.38 Å, where N had 2 C at 1.46 Å (of which 1 C is now 2.88 Å away), and lies 0.7 Å off the site, and 2 H atoms have moved 0.7 to 0.8 Å away from the defect's site. At a charge of −1, it has 1 C at 1.38 Å, where N had 2 C at 1.46 Å (of which 1 C is now 3.09 Å away), and lies 1.3 Å off the site, and 4 H atoms have moved 0.9 to 1.1 Å away from the defect's site.", "HSE06 often makes so wide a gap too narrow, by a few tenths of an eV or, in the widest, by over 2 eV, so levels may lie further from one edge or both than is given, and one just inside the true gap may be missed.", "The remaining notes are on the crystal's structure and ground state.", "Its volume ends 6% smaller than in the measured structure from which it began. The calculation leaves out thermal and zero-point expansion."], "on_the_method": {"known_error": "Twenty donors' levels were 0.13 eV from measured ones on average, but the eight deeper than 0.1 eV were 0.3 off and the worst 1.2."}}, "run_times": {"this_property": ["Our DFT code, r²SCAN single point, 2 runs (70 atoms): 7 s (3×3×3 k-mesh) and 21 s (80 k-points) on 16 vCPUs (AMD EPYC).", "Our DFT code, r²SCAN single point with band energies, 3 runs (70 atoms, 3×3×3 k-mesh): from 16 s (bands at 59 k-points) to 35 s (bands at 107 k-points) on 16 vCPUs (AMD EPYC), summing to 73 s.", "Our DFT code, HSE06 single point with band energies (70 atoms, 12 k-points, bands at 3 k-points): 2.4 min on 16 vCPUs (AMD EPYC).", "Our DFT code, r²SCAN single point with band energies (70 atoms, 36 k-points, bands at 4 k-points): 6 s on 16 vCPUs (AMD EPYC).", "Our DFT code, r²SCAN DFPT Γ-point phonons, permittivity and Born charges with their ground state (70 atoms, 3×3×3 k-mesh, further k-points of its own for the field's response): 1.7 min on 16 vCPUs (AMD EPYC).", "pydefect, finite-size charge corrections, 13 runs: 2 s each on 4 vCPUs, summing to 26 s.", "Its runs, timed or not, include those on the perfect crystal, and the semilocal search for the defect's structures."]}}